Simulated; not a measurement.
{"material": "A free film of monoclinic (P2₁/c) ZrO2 with (101) faces, 3 layers of cations thick, at its crystal's own lattice, bare", "series": ["A free film of monoclinic (P2₁/c) ZrO2 with (101) faces, at its crystal's own lattice, bare. What changes is the thickness.", "A free film of ZrO2 with faces that come from the fluorite cube's {110}, 3 layers of cations thick, at its crystal's own lattice, bare. What changes is the phase and its face.", "A free film of a compound in the phase monoclinic (P2₁/c) with (101) faces, 3 layers of cations thick, at its crystal's own lattice, bare. What changes is the compound."], "method": "Plane-wave PAW DFT in VASP 6.6.1, with static nuclei and a 600 eV cutoff, on a neutral periodic film of Zr6O12 with 14 Å of vacuum and a dipole correction. It was cut from the crystal's r²SCAN+rVV10 structure (indexed on a cell of 5.130, 5.234 and 5.291 Å at 90.0°, 99.1° and 90.0°), with a face of 5.234 × 7.933 Å at 90.0°. Energies are on a 2×1 k-mesh that is shifted off Γ. Levels are on a 2×2 one with Γ, which can miss a band's edge, and so are HSE06's energies, as differences from r²SCAN+rVV10's. One-shot HSE06 is HSE06's energy and levels on r²SCAN+rVV10's orbitals, without self-consistency. There is no vibrational energy, substrate or electrode. The learned potential PET-MAD, with an electrostatic term of ours, relaxed 1291 arrangements of a face on 4 cuts of the crystal, with the inside held, and then 71 whole films. It also relaxed 7 starts made from the forms that like films take at another thickness or strain, in a smaller cell or in a like compound. With steps from PET-MAD, r²SCAN+rVV10 relaxed 6 structures, and this is the lowest that keeps the phase. The others ended -1.39, -2.48, -2.48, -2.48 and -3.87 eV from it. One that only DFT keeps may have little or no barrier against leaving its phase. No larger cell was searched, and no other phase unless this film or a like one fell into it. Every atom was free, with no symmetry. The other functionals' values are single points on that structure and on its crystal's. By our own marks, a film keeps its phase if at most a twentieth of its middle layers' bonds break, as few are new, and as vectors they lie within 0.42 Å of the crystal's on average. A bond that moves by over 1.2 Å counts as broken.", "known_errors": ["r²SCAN+rVV10's bare surface energies, as means over Wulff shapes, against 17 measured on oxides, nearly all by calorimetry on powders: 28% off on average (our mark is 25%), and 7 are too large in size; the changes between them are 79% off (mark 50%), and 37 of 49 go the right way. This missed our marks. The measurements disagree too: monoclinic ZrO2 has 3.45 J/m² by its heat of solution (Radha et al., 2009), and 1.93 by that of adsorbing water (Drazin and Castro, 2015).", "r²SCAN+rVV10's shifts of the outer atoms, against 18 from diffraction on TiO2, Al2O3, MgO and ZnO: 64% off on average (our mark is 40%), and 12 are too large in size; 16 of 18 have the right sign. This missed our marks.", "The crystals' ionisation energies in HSE06, one-shot or self-consistent, against 9 from photoemission on oxides and GaN: 7% off on average (our mark is 10%), and 3 are too large in size; the changes between them are 71% off (mark 50%), and 24 of 27 go the right way. This missed our marks.", "A search with twice the effort, from another seed, found a lower form, by over 0.02 J/m², in 0 of 40 bare films that keep their phase. The largest gain was 0.00 J/m², or 0% of their mean surface energy.", "The records give the forms so found, but a film with no such start may have missed as much.", "In PBEsol, Quantum ESPRESSO's energies for each area differ from VASP's by 1.1% on average, in 82 of our bare films.", "On average over the 319 of our bare ZrO2 films that had both, one-shot HSE06 differs from self-consistent HSE06 by 0.2% in the energy for each area, +0.05 eV (+0.6%) in the ionisation energy and +0.12 eV (+2.4%) in the gap."], "doubts": ["Some of these results are doubtful; see the notes after them."], "thickness_at_the_crystal's_density_nm": 0.51, "r²SCAN+rVV10_phase": "Of the 14 bonds that its middle has as cut, it has broken 0, and it has made 0 new. As vectors they lie 0.27 Å from the crystal's. The coordination there is 5.5. So it keeps its phase. It is only metastable, as another film that was found lies 3.87 eV a cell (645 meV per cation) lower in r²SCAN+rVV10, at the same lattice. Of the 14 bonds that that one's middle has as cut, it has broken 6, and it has made 2 new. As vectors they lie 1.19 Å from the crystal's. The coordination there is 4.8. So it has left its phase, as it was cut.", "energies": {"about": "The film's energy over that of its crystal, for the area of its two faces, so it's their mean.", "surface_energy_J_per_m2": {"r²SCAN+rVV10": 2.135, "r²SCAN": 1.918, "PBEsol": 1.825, "LDA": 2.096, "one-shot HSE06": 1.791, "HSE06": 1.79, "spread_as_percent_of_the_main_value": 16}, "the_compound's_usual_phase": "monoclinic (P2₁/c)", "the_film's_energy_over_that_phase's_crystal_meV_per_cation": {"r²SCAN+rVV10": 1843.7, "r²SCAN": 1656.5, "PBEsol": 1576.1, "LDA": 1810.6, "one-shot HSE06": 1546.8, "HSE06": 1546.1}}, "r²SCAN+rVV10_stress": {"about": "The film's stress beyond its crystal's, as the mean of its two faces. It's positive where a face would shrink, and x is along the cell's first axis.", "surface_stress_N_per_m": {"xx": -0.69, "yy": 2.01, "xy": 0.53}}, "levels_eV": {"the_top's_vacuum_over_the_bottom's": {"r²SCAN+rVV10": 0.01, "r²SCAN": 0.01, "PBEsol": 0.01, "LDA": 0.01, "HSE06": 0.01}, "about_the_edges": "Against the vacuum beside each face. The film's own edges are its last filled and first empty levels, wherever in the film they lie. The crystal's edges are those of the bulk, placed by the mean potential at the middle layers' cations, so they leave out surface states and confinement.", "the_film's_own_edges": {"r²SCAN+rVV10": {"top": {"ionisation_energy": 6.9, "electron_affinity": 3.02}, "bottom": {"ionisation_energy": 6.89, "electron_affinity": 3.01}, "gap": 3.87}, "one-shot HSE06": {"top": {"ionisation_energy": 7.69, "electron_affinity": 2.58}, "bottom": {"ionisation_energy": 7.68, "electron_affinity": 2.57}, "gap": 5.1}, "HSE06": {"top": {"ionisation_energy": 7.64, "electron_affinity": 2.67}, "bottom": {"ionisation_energy": 7.63, "electron_affinity": 2.66}, "gap": 4.97}}, "the_crystal's_edges": {"r²SCAN+rVV10": {"top": {"ionisation_energy": 7.57, "electron_affinity": 3.43}, "bottom": {"ionisation_energy": 7.56, "electron_affinity": 3.42}, "gap": 4.14}, "one-shot HSE06": {"top": {"ionisation_energy": 8.32, "electron_affinity": 3.0}, "bottom": {"ionisation_energy": 8.31, "electron_affinity": 2.99}, "gap": 5.31}, "HSE06": {"top": {"ionisation_energy": 8.32, "electron_affinity": 3.09}, "bottom": {"ionisation_energy": 8.31, "electron_affinity": 3.08}, "gap": 5.22}}}, "r²SCAN+rVV10_structure": {"about": "Coordinations are Hoppe's effective ones, with their weighted bond lengths. An anion's charge is Bader's, with its hydrogens'. A face's anions are those down to 1.2 Å under its outer layer of cations.", "space_group_within_0.05_A": "P-1", "its_cut_leaves_two_like_faces": true, "the_crystal": {"coordination": 6.7, "bond_A": 2.143, "bader_charge_e": 2.67, "anions": ["4 O on 3 cations at 2.10 Å, -1.31 e", "4 O on 4 cations at 2.21 Å, -1.36 e"]}, "layers_of_cations_from_the_top": {"coordination": [4.3, 5.5, 4.3], "bond_A": [2.028, 2.103, 2.028], "bader_charge_e": [2.53, 2.63, 2.53]}, "spacings_between_them_A": [1.573, 1.572], "their_changes_from_the_crystal's_percent": [-6.9, -6.9], "each_face's_anions_and_any_foreign_ones_inside": {"top": ["1 O on 1 cation at 1.79 Å, -1.15 e", "1 O on 2 cations at 1.98 Å, -1.25 e", "2 O on 3 cations at 2.13 Å, -1.31 e"], "bottom": ["1 O on 1 cation at 1.79 Å, -1.15 e", "1 O on 2 cations at 1.98 Å, -1.25 e", "2 O on 3 cations at 2.13 Å, -1.31 e"]}, "cell_A": [[5.234, 0.0, 0.0], [0.0, 7.933, 0.0], [0.0, 0.0, 19.4]], "fractional_positions": {"O": "0.8801 0.9584 0.6387; 0.2601 0.3253 0.6008; 0.7648 0.3489 0.5749; 0.3270 0.7246 0.5731; 0.8097 0.6698 0.5163; 0.2584 0.0657 0.5042; 0.7395 0.0690 0.4956; 0.1884 0.4653 0.4834; 0.6711 0.4102 0.4266; 0.2331 0.7860 0.4247; 0.7378 0.8096 0.3989; 0.1183 0.1770 0.3613", "Zr": "0.9848 0.1263 0.5835; 0.0732 0.5418 0.5783; 0.4928 0.2970 0.5044; 0.5050 0.8377 0.4953; 0.9248 0.5931 0.4213; 0.0132 0.0086 0.4163"}}, "notes_on_the_results": {"doubts": ["Any faces with which it leaves its phase are passed over, so its faces needn't be those that it has at other thicknesses.", "No barrier towards the lower film was calculated, so this one may only rest on a shoulder on the way there."]}, "run_times": ["a crystal's r²SCAN+rVV10 relaxation in VASP, with steps from PET-MAD, 10 runs (12 to 24 atoms): 274 to 1,537 s each on 16 vCPUs (AMD EPYC, Intel Xeon).", "a search of the faces with the learned potential PET-MAD, 4 runs (18 atoms): 165 to 264 s each on 16 vCPUs (Intel Xeon).", "a film's r²SCAN+rVV10 relaxation in VASP, with steps from PET-MAD, 6 runs (18 atoms): 284 to 1,856 s each on 8 vCPUs (AMD EPYC, Intel Xeon).", "relaxations with the learned potential PET-MAD, 2 runs (18 atoms): 32 to 62 s each on 8 vCPUs (AMD EPYC).", "a film's single points in VASP, in r²SCAN+rVV10, r²SCAN, PBEsol and the LDA, with Bader's charges by critic2 (18 atoms): 392 s on 8 vCPUs (AMD EPYC).", "a film's one-shot HSE06 single point in VASP, after one in r²SCAN+rVV10 (18 atoms): 160 s on 16 vCPUs (AMD EPYC).", "a film's HSE06 single point in VASP, after one in r²SCAN+rVV10 (18 atoms): 775 s on 16 vCPUs (AMD EPYC).", "a crystal's single points in VASP, in r²SCAN+rVV10, r²SCAN, PBEsol and the LDA, with Bader's charges by critic2 (12 atoms): 164 s on 8 vCPUs (Intel Xeon).", "a crystal's one-shot HSE06 single point in VASP, after one in r²SCAN+rVV10, 2 runs (12 atoms): 175 to 197 s each on 8 vCPUs (AMD EPYC, Intel Xeon).", "a crystal's HSE06 single point in VASP, after one in r²SCAN+rVV10, 2 runs (12 atoms): 811 to 1,148 s each on 32 vCPUs (AMD EPYC).", "a crystal's single points in VASP, in r²SCAN+rVV10, r²SCAN, PBEsol and the LDA, with Bader's charges by critic2 (12 atoms): 179 s on 16 vCPUs (AMD EPYC).", "a crystal's r²SCAN+rVV10 relaxation in VASP, with steps from PET-MAD, 2 runs (12 atoms): 330 to 446 s each on 8 vCPUs (Intel Xeon)."]}